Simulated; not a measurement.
{"formula": "Na2Ta2(P2O7)3", "space_group": "P6_3/m", "property": "infrared spectrum", "method": {"name": "r²SCAN, from the harmonic vibrations at Γ and the Born charges", "program": "dft", "known_error": "In our tests of r²SCAN on 200 measured infrared and Raman lines of 41 crystals, half of the frequencies were within 1.6% and nine in ten within 7%, soft ones worst, but no intensity was compared with a measurement."}, "notes": ["By symmetry, the optical modes are 15Ag + 14E1g + 16E2g, seen in Raman spectra alone; 15Au + 16E1u, seen in infrared spectra alone; and 15Bg + 16Bu + 15E2u, seen in neither.", "Only a few kinds of bond are examined in naming a mode's motion, so it may also stretch others.", "The lines are at their harmonic, transverse frequencies. Stability away from Γ wasn't calculated. Intensities are areas, averaged over directions and for a mole of the formula as it's written. A relative one has the largest as 100, and is null where symmetry forbids the line. Brackets give the direction of the field that is absorbed. Only the main shares of the kinetic energy are given.", "The values leave out spin–orbit coupling.", "The remaining notes are on the crystal's structure and ground state.", "In a wide-gap oxide of Ti, V, Nb, Ta, Mo or W, the gap in r²SCAN is typically 0 to 15% below the measured edge of absorption, by our tests."], "structure": {"cell": {"a": 9.087, "c": 12.668}, "sites": [["Na", "2a", 0, 0, 0.25], ["Na", "2b", 0, 0, 0], ["Ta", "4f", "1/3", "2/3", 0.0247], ["P", "12i", 0.0211, 0.3593, 0.6346], ["O", "6h", 0.442, 0.3805, 0.25], ["O", "12i", 0.0423, 0.2098, 0.6266], ["O", "12i", 0.1428, 0.5111, 0.5657], ["O", "12i", 0.1623, 0.6785, 0.1122]], "relaxed_in": "r²SCAN", "starting_structure": "a calculated one from the Materials Project"}, "values": {"infrared_active_lines": 31, "strongest_line_cm-1": 949, "its_intensity_km_per_mol": 13841, "total_intensity_km_per_mol": 34105, "highest_polar_longitudinal_frequency_cm-1": 1319, "lines": [{"frequency_cm-1": 58, "symmetry": "Ag", "relative_intensity": null, "raman_active": true, "kinetic_energy": "Ta 47%, O 46%"}, {"frequency_cm-1": 59, "symmetry": "E2u", "relative_intensity": null, "raman_active": false, "kinetic_energy": "Ta 45%, O 38%, P 16%"}, {"frequency_cm-1": 84, "symmetry": "E1g", "relative_intensity": null, "raman_active": true, "kinetic_energy": "O 66%, P 23%"}, {"frequency_cm-1": 87, "symmetry": "Bg", "relative_intensity": null, "raman_active": false, "kinetic_energy": "O 79%", "motion": "bends P₂O₇ groups"}, {"frequency_cm-1": 93, "symmetry": "E2g", "relative_intensity": null, "raman_active": true, "kinetic_energy": "O 69%"}, {"frequency_cm-1": 106, "symmetry": "Bu", "relative_intensity": null, "raman_active": false, "kinetic_energy": "O 50%, Ta 21%, P 21%"}, {"frequency_cm-1": 109, "symmetry": "Au (∥ c)", "relative_intensity": 0, "raman_active": false, "kinetic_energy": "O 70%, Na 16%", "motion": "turns P₂O₇ groups"}, {"frequency_cm-1": 109, "symmetry": "Ag", "relative_intensity": null, "raman_active": true, "kinetic_energy": "O 81%", "motion": "turns P₂O₇ groups"}, {"frequency_cm-1": 120, "symmetry": "E1u (⊥ c)", "relative_intensity": 0, "raman_active": false, "kinetic_energy": "O 81%"}, {"frequency_cm-1": 125, "symmetry": "E1g", "relative_intensity": null, "raman_active": true, "kinetic_energy": "O 51%, Ta 40%"}, {"frequency_cm-1": 125, "symmetry": "Bg", "relative_intensity": null, "raman_active": false, "kinetic_energy": "Ta 74%, O 18%"}, {"frequency_cm-1": 129, "symmetry": "E2g", "relative_intensity": null, "raman_active": true, "kinetic_energy": "O 42%, Ta 38%, P 15%"}, {"frequency_cm-1": 130, "symmetry": "E2u", "relative_intensity": null, "raman_active": false, "kinetic_energy": "O 68%, P 22%"}, {"frequency_cm-1": 142, "symmetry": "E1u (⊥ c)", "relative_intensity": 0, "raman_active": false, "kinetic_energy": "O 59%, Na 28%"}, {"frequency_cm-1": 145, "symmetry": "Bu", "relative_intensity": null, "raman_active": false, "kinetic_energy": "O 90%", "motion": "turns P₂O₇ groups"}, {"frequency_cm-1": 153, "symmetry": "E2u", "relative_intensity": null, "raman_active": false, "kinetic_energy": "O 44%, Na 40%"}, {"frequency_cm-1": 155, "symmetry": "E2g", "relative_intensity": null, "raman_active": true, "kinetic_energy": "O 81%", "motion": "bends P₂O₇ groups"}, {"frequency_cm-1": 156, "symmetry": "Bu", "relative_intensity": null, "raman_active": false, "kinetic_energy": "O 63%, Ta 29%"}, {"frequency_cm-1": 156, "symmetry": "Au (∥ c)", "relative_intensity": 0, "raman_active": false, "kinetic_energy": "O 79%", "motion": "bends P₂O₇ groups"}, {"frequency_cm-1": 159, "symmetry": "E1g", "relative_intensity": null, "raman_active": true, "kinetic_energy": "O 71%, P 21%"}, {"frequency_cm-1": 165, "symmetry": "Bu", "relative_intensity": null, "raman_active": false, "kinetic_energy": "O 61%, Ta 18%", "motion": "bends P₂O₇ groups"}, {"frequency_cm-1": 166, "symmetry": "Ag", "relative_intensity": null, "raman_active": true, "kinetic_energy": "O 63%, P 31%", "motion": "shifts P₂O₇ groups"}, {"frequency_cm-1": 166, "symmetry": "Bg", "relative_intensity": null, "raman_active": false, "kinetic_energy": "O 65%, P 20%", "motion": "turns P₂O₇ groups"}, {"frequency_cm-1": 171, "symmetry": "Au (∥ c)", "relative_intensity": 0, "raman_active": false, "kinetic_energy": "Na 48%, O 34%"}, {"frequency_cm-1": 176, "symmetry": "E1u (⊥ c)", "relative_intensity": 0, "raman_active": false, "kinetic_energy": "Na 57%, O 22%"}, {"frequency_cm-1": 180, "symmetry": "E2g", "relative_intensity": null, "raman_active": true, "kinetic_energy": "O 58%, Na 39%"}, {"frequency_cm-1": 190, "symmetry": "Bg", "relative_intensity": null, "raman_active": false, "kinetic_energy": "O 67%, P 25%"}, {"frequency_cm-1": 197, "symmetry": "E2u", "relative_intensity": null, "raman_active": false, "kinetic_energy": "Na 44%, O 39%"}, {"frequency_cm-1": 197, "symmetry": "Ag", "relative_intensity": null, "raman_active": true, "kinetic_energy": "O 94%", "motion": "bends P₂O₇ groups"}, {"frequency_cm-1": 199, "symmetry": "E1u (⊥ c)", "relative_intensity": 2, "raman_active": false, "kinetic_energy": "Na 63%, O 33%"}, {"frequency_cm-1": 204, "symmetry": "E1g", "relative_intensity": null, "raman_active": true, "kinetic_energy": "O 79%", "motion": "turns P₂O₇ groups"}, {"frequency_cm-1": 216, "symmetry": "E2u", "relative_intensity": null, "raman_active": false, "kinetic_energy": "O 63%, Ta 26%"}, {"frequency_cm-1": 225, "symmetry": "E2g", "relative_intensity": null, "raman_active": true, "kinetic_energy": "O 67%, Na 20%"}, {"frequency_cm-1": 230, "symmetry": "E1u (⊥ c)", "relative_intensity": 9, "raman_active": false, "kinetic_energy": "O 56%, Na 29%"}, {"frequency_cm-1": 234, "symmetry": "E2g", "relative_intensity": null, "raman_active": true, "kinetic_energy": "O 58%, Na 22%"}, {"frequency_cm-1": 235, "symmetry": "Bg", "relative_intensity": null, "raman_active": false, "kinetic_energy": "Na 49%, O 43%"}, {"frequency_cm-1": 237, "symmetry": "Ag", "relative_intensity": null, "raman_active": true, "kinetic_energy": "O 64%, Ta 26%", "motion": "shifts P₂O₇ groups"}, {"frequency_cm-1": 238, "symmetry": "Bu", "relative_intensity": null, "raman_active": false, "kinetic_energy": "Na 72%, O 24%"}, {"frequency_cm-1": 243, "symmetry": "Au (∥ c)", "relative_intensity": 2, "raman_active": false, "kinetic_energy": "O 47%, Na 31%"}, {"frequency_cm-1": 253, "symmetry": "E1g", "relative_intensity": null, "raman_active": true, "kinetic_energy": "O 76%, Ta 19%"}, {"frequency_cm-1": 253, "symmetry": "E1u (⊥ c)", "relative_intensity": 12, "raman_active": false, "kinetic_energy": "O 66%, Ta 23%"}, {"frequency_cm-1": 258, "symmetry": "Bu", "relative_intensity": null, "raman_active": false, "kinetic_energy": "O 73%, P 26%", "motion": "shifts P₂O₇ groups"}, {"frequency_cm-1": 258, "symmetry": "Au (∥ c)", "relative_intensity": 0, "raman_active": false, "kinetic_energy": "Na 86%"}, {"frequency_cm-1": 263, "symmetry": "Ag", "relative_intensity": null, "raman_active": true, "kinetic_energy": "O 89%", "motion": "bends P₂O₇ groups"}, {"frequency_cm-1": 267, "symmetry": "E2g", "relative_intensity": null, "raman_active": true, "kinetic_energy": "O 69%, Ta 26%"}, {"frequency_cm-1": 277, "symmetry": "Bg", "relative_intensity": null, "raman_active": false, "kinetic_energy": "O 59%, Na 24%, P 16%"}, {"frequency_cm-1": 282, "symmetry": "E1u (⊥ c)", "relative_intensity": 0, "raman_active": false, "kinetic_energy": "O 90%"}, {"frequency_cm-1": 283, "symmetry": "E2u", "relative_intensity": null, "raman_active": false, "kinetic_energy": "O 87%"}, {"frequency_cm-1": 291, "symmetry": "Au (∥ c)", "relative_intensity": 5, "raman_active": false, "kinetic_energy": "O 69%"}, {"frequency_cm-1": 312, "symmetry": "Bu", "relative_intensity": null, "raman_active": false, "kinetic_energy": "O 92%", "motion": "bends P₂O₇ groups"}, {"frequency_cm-1": 322, "symmetry": "E2u", "relative_intensity": null, "raman_active": false, "kinetic_energy": "O 88%", "motion": "bends P₂O₇ groups"}, {"frequency_cm-1": 332, "symmetry": "Bg", "relative_intensity": null, "raman_active": false, "kinetic_energy": "O 96%", "motion": "bends P₂O₇ groups"}, {"frequency_cm-1": 347, "symmetry": "E1u (⊥ c)", "relative_intensity": 2, "raman_active": false, "kinetic_energy": "O 89%", "motion": "bends P₂O₇ groups"}, {"frequency_cm-1": 351, "symmetry": "E2u", "relative_intensity": null, "raman_active": false, "kinetic_energy": "O 96%", "motion": "bends P₂O₇ groups"}, {"frequency_cm-1": 353, "symmetry": "Au (∥ c)", "relative_intensity": 3, "raman_active": false, "kinetic_energy": "O 87%", "motion": "bends P₂O₇ groups"}, {"frequency_cm-1": 366, "symmetry": "E1g", "relative_intensity": null, "raman_active": true, "kinetic_energy": "O 89%", "motion": "bends P₂O₇ groups"}, {"frequency_cm-1": 386, "symmetry": "Au (∥ c)", "relative_intensity": 1, "raman_active": false, "kinetic_energy": "O 97%", "motion": "bends P₂O₇ groups"}, {"frequency_cm-1": 386, "symmetry": "E1g", "relative_intensity": null, "raman_active": true, "kinetic_energy": "O 85%", "motion": "bends P₂O₇ groups"}, {"frequency_cm-1": 387, "symmetry": "Ag", "relative_intensity": null, "raman_active": true, "kinetic_energy": "O 94%", "motion": "bends P₂O₇ groups"}, {"frequency_cm-1": 389, "symmetry": "E2g", "relative_intensity": null, "raman_active": true, "kinetic_energy": "O 86%", "motion": "bends P₂O₇ groups"}, {"frequency_cm-1": 391, "symmetry": "Bg", "relative_intensity": null, "raman_active": false, "kinetic_energy": "O 84%", "motion": "bends P₂O₇ groups"}, {"frequency_cm-1": 400, "symmetry": "E1u (⊥ c)", "relative_intensity": 3, "raman_active": false, "kinetic_energy": "O 97%", "motion": "bends P₂O₇ groups"}, {"frequency_cm-1": 407, "symmetry": "Bu", "relative_intensity": null, "raman_active": false, "kinetic_energy": "O 83%", "motion": "bends P₂O₇ groups"}, {"frequency_cm-1": 415, "symmetry": "Bu", "relative_intensity": null, "raman_active": false, "kinetic_energy": "O 97%", "motion": "bends P₂O₇ groups"}, {"frequency_cm-1": 426, "symmetry": "E2g", "relative_intensity": null, "raman_active": true, "kinetic_energy": "O 95%", "motion": "bends P₂O₇ groups"}, {"frequency_cm-1": 429, "symmetry": "Ag", "relative_intensity": null, "raman_active": true, "kinetic_energy": "O 91%", "motion": "bends P₂O₇ groups"}, {"frequency_cm-1": 458, "symmetry": "Bu", "relative_intensity": null, "raman_active": false, "kinetic_energy": "O 83%", "motion": "bends P₂O₇ groups"}, {"frequency_cm-1": 460, "symmetry": "Ag", "relative_intensity": null, "raman_active": true, "kinetic_energy": "O 94%", "motion": "bends P₂O₇ groups"}, {"frequency_cm-1": 461, "symmetry": "E2g", "relative_intensity": null, "raman_active": true, "kinetic_energy": "O 95%", "motion": "bends P₂O₇ groups"}, {"frequency_cm-1": 463, "symmetry": "E1u (⊥ c)", "relative_intensity": 1, "raman_active": false, "kinetic_energy": "O 95%", "motion": "bends P₂O₇ groups"}, {"frequency_cm-1": 478, "symmetry": "Au (∥ c)", "relative_intensity": 16, "raman_active": false, "kinetic_energy": "O 55%, P 43%", "motion": "bends P₂O₇ groups"}, {"frequency_cm-1": 486, "symmetry": "E1g", "relative_intensity": null, "raman_active": true, "kinetic_energy": "O 62%, P 38%", "motion": "bends P₂O₇ groups"}, {"frequency_cm-1": 492, "symmetry": "E2u", "relative_intensity": null, "raman_active": false, "kinetic_energy": "P 51%, O 48%", "motion": "bends P₂O₇ groups"}, {"frequency_cm-1": 509, "symmetry": "Au (∥ c)", "relative_intensity": 1, "raman_active": false, "kinetic_energy": "O 55%, P 40%", "motion": "bends P₂O₇ groups"}, {"frequency_cm-1": 513, "symmetry": "E2u", "relative_intensity": null, "raman_active": false, "kinetic_energy": "O 71%, P 29%", "motion": "bends P₂O₇ groups"}, {"frequency_cm-1": 514, "symmetry": "Bg", "relative_intensity": null, "raman_active": false, "kinetic_energy": "O 68%, P 31%", "motion": "bends P₂O₇ groups"}, {"frequency_cm-1": 532, "symmetry": "E1g", "relative_intensity": null, "raman_active": true, "kinetic_energy": "O 60%, P 36%", "motion": "bends P₂O₇ groups"}, {"frequency_cm-1": 557, "symmetry": "Bg", "relative_intensity": null, "raman_active": false, "kinetic_energy": "O 66%, P 33%", "motion": "bends P₂O₇ groups"}, {"frequency_cm-1": 581, "symmetry": "E1u (⊥ c)", "relative_intensity": 2, "raman_active": false, "kinetic_energy": "O 69%, P 30%", "motion": "bends P₂O₇ groups"}, {"frequency_cm-1": 584, "symmetry": "Bu", "relative_intensity": null, "raman_active": false, "kinetic_energy": "O 70%, P 27%", "motion": "bends P₂O₇ groups"}, {"frequency_cm-1": 585, "symmetry": "Ag", "relative_intensity": null, "raman_active": true, "kinetic_energy": "O 71%, P 28%", "motion": "bends P₂O₇ groups"}, {"frequency_cm-1": 586, "symmetry": "E2g", "relative_intensity": null, "raman_active": true, "kinetic_energy": "O 67%, P 31%", "motion": "bends P₂O₇ groups"}, {"frequency_cm-1": 590, "symmetry": "E1g", "relative_intensity": null, "raman_active": true, "kinetic_energy": "O 52%, P 45%", "motion": "bends P₂O₇ groups"}, {"frequency_cm-1": 598, "symmetry": "E2u", "relative_intensity": null, "raman_active": false, "kinetic_energy": "O 49%, P 45%", "motion": "bends P₂O₇ groups"}, {"frequency_cm-1": 598, "symmetry": "Bg", "relative_intensity": null, "raman_active": false, "kinetic_energy": "O 55%, P 38%", "motion": "bends P₂O₇ groups"}, {"frequency_cm-1": 599, "symmetry": "Au (∥ c)", "relative_intensity": 0, "raman_active": false, "kinetic_energy": "P 53%, O 47%", "motion": "bends P₂O₇ groups"}, {"frequency_cm-1": 639, "symmetry": "E2g", "relative_intensity": null, "raman_active": true, "kinetic_energy": "O 60%, P 38%", "motion": "bends P₂O₇ groups"}, {"frequency_cm-1": 641, "symmetry": "E1u (⊥ c)", "relative_intensity": 0, "raman_active": false, "kinetic_energy": "O 55%, P 42%", "motion": "bends P₂O₇ groups"}, {"frequency_cm-1": 648, "symmetry": "Bu", "relative_intensity": null, "raman_active": false, "kinetic_energy": "O 56%, P 44%", "motion": "bends P₂O₇ groups"}, {"frequency_cm-1": 649, "symmetry": "Ag", "relative_intensity": null, "raman_active": true, "kinetic_energy": "O 61%, P 35%", "motion": "bends P₂O₇ groups"}, {"frequency_cm-1": 738, "symmetry": "E2g", "relative_intensity": null, "raman_active": true, "kinetic_energy": "P 60%, O 39%", "motion": "stretches P–O symmetrically"}, {"frequency_cm-1": 741, "symmetry": "E1u (⊥ c)", "relative_intensity": 3, "raman_active": false, "kinetic_energy": "P 58%, O 42%", "motion": "stretches P–O symmetrically"}, {"frequency_cm-1": 747, "symmetry": "Bu", "relative_intensity": null, "raman_active": false, "kinetic_energy": "P 54%, O 45%", "motion": "stretches P–O symmetrically"}, {"frequency_cm-1": 754, "symmetry": "Ag", "relative_intensity": null, "raman_active": true, "kinetic_energy": "P 59%, O 41%", "motion": "stretches P–O symmetrically"}, {"frequency_cm-1": 899, "symmetry": "E1g", "relative_intensity": null, "raman_active": true, "kinetic_energy": "O 81%, P 19%", "motion": "stretches P–O"}, {"frequency_cm-1": 906, "symmetry": "E2u", "relative_intensity": null, "raman_active": false, "kinetic_energy": "O 80%, P 20%", "motion": "stretches P–O"}, {"frequency_cm-1": 907, "symmetry": "Au (∥ c)", "relative_intensity": 54, "raman_active": false, "kinetic_energy": "O 82%, P 18%", "motion": "stretches P–O"}, {"frequency_cm-1": 949, "symmetry": "E1u (⊥ c)", "relative_intensity": 100, "raman_active": false, "kinetic_energy": "O 68%, P 32%", "motion": "stretches P–O antisymmetrically"}, {"frequency_cm-1": 952, "symmetry": "E2u", "relative_intensity": null, "raman_active": false, "kinetic_energy": "O 70%, P 29%", "motion": "stretches P–O antisymmetrically"}, {"frequency_cm-1": 954, "symmetry": "Bg", "relative_intensity": null, "raman_active": false, "kinetic_energy": "O 67%, P 33%", "motion": "stretches P–O antisymmetrically"}, {"frequency_cm-1": 960, "symmetry": "Ag", "relative_intensity": null, "raman_active": true, "kinetic_energy": "O 65%, P 35%", "motion": "stretches P–O antisymmetrically"}, {"frequency_cm-1": 960, "symmetry": "E2g", "relative_intensity": null, "raman_active": true, "kinetic_energy": "O 70%, P 30%", "motion": "stretches P–O antisymmetrically"}, {"frequency_cm-1": 962, "symmetry": "E1g", "relative_intensity": null, "raman_active": true, "kinetic_energy": "O 71%, P 29%", "motion": "stretches P–O antisymmetrically"}, {"frequency_cm-1": 1072, "symmetry": "Au (∥ c)", "relative_intensity": 0, "raman_active": false, "kinetic_energy": "O 97%", "motion": "stretches P–O"}, {"frequency_cm-1": 1076, "symmetry": "E2g", "relative_intensity": null, "raman_active": true, "kinetic_energy": "O 84%, P 16%", "motion": "stretches P–O"}, {"frequency_cm-1": 1076, "symmetry": "E1g", "relative_intensity": null, "raman_active": true, "kinetic_energy": "O 97%", "motion": "stretches P–O"}, {"frequency_cm-1": 1079, "symmetry": "E2u", "relative_intensity": null, "raman_active": false, "kinetic_energy": "O 98%", "motion": "stretches P–O"}, {"frequency_cm-1": 1082, "symmetry": "Bg", "relative_intensity": null, "raman_active": false, "kinetic_energy": "O 85%, P 15%", "motion": "stretches P–O antisymmetrically"}, {"frequency_cm-1": 1086, "symmetry": "E1u (⊥ c)", "relative_intensity": 6, "raman_active": false, "kinetic_energy": "O 85%", "motion": "stretches P–O"}, {"frequency_cm-1": 1106, "symmetry": "Bu", "relative_intensity": null, "raman_active": false, "kinetic_energy": "O 82%, P 17%", "motion": "stretches P–O"}, {"frequency_cm-1": 1138, "symmetry": "Bg", "relative_intensity": null, "raman_active": false, "kinetic_energy": "O 88%", "motion": "stretches P–O"}, {"frequency_cm-1": 1158, "symmetry": "Ag", "relative_intensity": null, "raman_active": true, "kinetic_energy": "O 88%", "motion": "stretches P–O symmetrically"}, {"frequency_cm-1": 1221, "symmetry": "Au (∥ c)", "relative_intensity": 1, "raman_active": false, "kinetic_energy": "O 74%, P 26%", "motion": "stretches P–O antisymmetrically"}, {"frequency_cm-1": 1238, "symmetry": "Bu", "relative_intensity": null, "raman_active": false, "kinetic_energy": "O 73%, P 27%", "motion": "stretches P–O antisymmetrically"}, {"frequency_cm-1": 1256, "symmetry": "E1g", "relative_intensity": null, "raman_active": true, "kinetic_energy": "O 60%, P 40%", "motion": "stretches P–O antisymmetrically"}, {"frequency_cm-1": 1262, "symmetry": "E2u", "relative_intensity": null, "raman_active": false, "kinetic_energy": "O 60%, P 40%", "motion": "stretches P–O antisymmetrically"}, {"frequency_cm-1": 1271, "symmetry": "Au (∥ c)", "relative_intensity": 0, "raman_active": false, "kinetic_energy": "O 61%, P 39%", "motion": "stretches P–O antisymmetrically"}, {"frequency_cm-1": 1272, "symmetry": "E2g", "relative_intensity": null, "raman_active": true, "kinetic_energy": "O 60%, P 40%", "motion": "stretches P–O antisymmetrically"}, {"frequency_cm-1": 1276, "symmetry": "E1u (⊥ c)", "relative_intensity": 22, "raman_active": false, "kinetic_energy": "O 59%, P 41%", "motion": "stretches P–O antisymmetrically"}, {"frequency_cm-1": 1295, "symmetry": "Bu", "relative_intensity": null, "raman_active": false, "kinetic_energy": "O 60%, P 40%", "motion": "stretches P–O antisymmetrically"}, {"frequency_cm-1": 1312, "symmetry": "Bg", "relative_intensity": null, "raman_active": false, "kinetic_energy": "O 60%, P 40%", "motion": "stretches P–O antisymmetrically"}, {"frequency_cm-1": 1339, "symmetry": "Ag", "relative_intensity": null, "raman_active": true, "kinetic_energy": "O 59%, P 41%", "motion": "stretches P–O antisymmetrically"}]}, "ground_state": {"method": "r²SCAN", "program": "dft", "energy_above_hull_meV_per_atom": 0, "magnetic_order": "none"}, "notes_on_the_results": {"notes": ["The Born charges, as means over directions and each element's atoms, are 1.20 for Na, 6.63 for Ta, 4.14 for P and −1.93 for O. A line's dipole needn't follow from the mean Born charges, since their principal values run from 3.02 to 4.83 for P and from −4.60 to −0.88 for O."]}, "run_times": {"this_property": ["r²SCAN DFPT Γ-point phonons, permittivity and Born charges with their ground state (62 atoms, 18 k-points, further k-points of its own for the field's response): 6.8 min on 16 vCPUs (Intel Xeon)."]}}